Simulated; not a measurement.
{"formula": "GaCrF5", "space_group": "C2/c", "property": "magnetic ordering temperature, exchange couplings and magnons", "method": {"name": "r²SCAN+U (U = 1 eV on Cr) fit to collinear orders' energies, with a classical Monte Carlo", "program": "The DFT code and UppASD 6.0.2", "known_error": "On oxides and fluorides with a U it was mostly too low, and came within a quarter of the measured ordering temperature for 7 of 9 in our first test but only 1 of 11 in a second, where it gave 0.1 to 2 times the measured one, and it was far too high for a ferromagnetic iodide."}, "notes": ["These values belong to the calculated collinear order, which may well not be the real one, and another order would have others.", "The couplings are from the energies of collinear orders, with the relaxed crystal held. 19 runs were made, in cells of up to 28 atoms. The k-meshes have 30 to 63 points.", "The model leaves out anisotropy, which can hold a collinear order against a small gain.", "The Curie–Weiss temperature is much rougher than an ordering temperature, and can have the wrong sign where couplings compete.", "A coupling's neighbours are the number of such pairs that an atom of its first site has, on average.", "With the same couplings, quantum spins S would have mean-field and Curie–Weiss temperatures (S + 1)/S times as large as these classical ones.", "With a U the couplings and magnons may still be too strong. Classical spins order too low, which can hide that in the temperature.", "The remaining notes are on the crystal's structure and ground state.", "In our tests on five chlorides and bromides, the gap in r²SCAN with a U was up to 1.5 eV too narrow. We have tested no fluoride, whose gap may be several eV too narrow.", "r²SCAN+U can choose the wrong magnetic order, or give one to a crystal that really has none."], "caution": "Some of these results are doubtful; see the notes after them.", "structure": {"cell": {"a": 8.5, "b": 6.272, "c": 7.484, "beta": 116.08}, "sites": [["Ga", "4a", 0, 0, 0], ["Cr", "4e", 0, 0.4842, 0.25], ["F", "4e", 0, 0.0324, 0.25], ["F", "8f", 0.008, 0.2992, 0.9898], ["F", "8f", 0.2453, 0.0146, 0.6236]], "relaxed_in": "r²SCAN+U (U = 1 eV on Cr)", "starting_structure": "a calculated one from the Alexandria database"}, "values": {"neel_temperature_K": null, "mean_field_temperature_K": null, "curie_weiss_temperature_K": -4.4, "model_keeps_the_order": false, "magnon_bandwidth_meV": null, "mean_spins_with_what_they_induce_μB": {"Cr": 4.0}, "chief_couplings": [{"pair": "Cr–Cr", "distance_Å": 3.75, "neighbours": 2, "spins": "opposed", "J_meV": -0.86}, {"pair": "Cr–Cr", "distance_Å": 5.17, "neighbours": 2, "spins": "opposed", "J_meV": 0.04}, {"pair": "Cr–Cr", "distance_Å": 5.28, "neighbours": 4, "spins": "parallel", "J_meV": 0.08}, {"pair": "Cr–Cr", "distance_Å": 5.4, "neighbours": 2, "spins": "opposed", "J_meV": 0.13}, {"pair": "Cr–Cr", "distance_Å": 6.27, "neighbours": 2, "spins": "parallel", "J_meV": -0.03}, {"pair": "Cr–Cr", "distance_Å": 7.48, "neighbours": 2, "spins": "parallel", "J_meV": -0.03}, {"pair": "Cr–Cr", "distance_Å": 7.48, "neighbours": 4, "spins": "parallel", "J_meV": 0.01}]}, "ground_state": {"method": "r²SCAN+U", "program": "dft", "energy_above_hull_meV_per_atom": 60, "magnetic_order": "antiferromagnetic"}, "notes_on_the_results": {"notes": ["They are fitted to E = −Σ J e·e over pairs of unit vectors, so a positive J favours parallel spins. There are 8 couplings, out to 7.5 Å, which take in those of longer bonds. Of the couplings, 1 is too small to tell from none, and taken as none. The fit has no separate term for 2 bonds within that reach, the shortest at 7.39 Å, so their couplings are either missing or taken in by others. The fit misses the energies by 0.01 meV per spin, where those energies span 2.1 meV per spin. With only 7 of the couplings it misses by 0.02, so the others may be standing in for something else, and the results are rough.", "All of one atom's couplings add up to: Cr +1.62 meV. In such a sum each counts as positive where it favours this order. In the model, parallel spins lie 1.4 meV per spin above this order, with the structure held.", "Cooled in UppASD, the model ends in a spiral or canted state, 0.05 meV per spin below this order. That gain is 6.3% of the cooled state's energy. In that state the Cr–Cr pairs at 5.28 Å that are parallel in this order have a mean cosine of 0.00, and the Cr–Cr pairs at 5.40 Å that are opposed in this order have a mean cosine of +0.10.", "In a classical Monte Carlo (UppASD) the cooled state orders at 1.3 K, against 6.7 K in mean field. Since that state isn't the collinear order that was calculated, neither of its temperatures is given as a value. In one direction its order has next to no stiffness, since its layers or chains are hardly coupled or since couplings cancel, and a lone layer or chain of such spins never quite orders. So the Monte Carlo's figure is only an estimate: the temperature at which the order spreads across the finite sample that was simulated, or across one of its layers. Whether and where the real crystal orders would depend on its anisotropy and on quantum fluctuations, which are left out."]}, "run_times": {"this_property": ["r²SCAN+U single point, 2 runs (14 atoms, 63 k-points, spin-polarised): 13 to 18 s each on 4 vCPUs (AMD EPYC).", "r²SCAN+U single point, 17 runs (28 atoms, 30 k-points, spin-polarised): 7 to 27 s each on 16 vCPUs, summing to 3.5 min.", "UppASD, classical Heisenberg Monte Carlo temperature scan with the model's ground state (2 spins and 18 couplings per cell, supercells of some thousands of spins): 28 s on 16 vCPUs (Intel Xeon).", "Together these used 66 vCPU-minutes."]}}